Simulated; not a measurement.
{"formula": "Rh3Ga5", "space_group": "P-1", "property": "electric field gradients and quadrupole couplings", "method": {"name": "r²SCAN", "program": "dft", "known_error": "In our tests on 74 crystals, 83 quadrupole couplings of various elements lay typically 10% from the measured ones, and within 25% four times in five, though small ones can be far off."}, "notes": ["The gradients are for atoms at rest. Vzz is the tensor's principal value of largest size. A coupling is the size of eQVzz/h, for the isotope's tabulated quadrupole moment Q (Stone, IAEA, INDC(NDS)-0833, 2021). A site's number counts its element's sites in the structure's order."], "caution": "Some of these results are doubtful; see the notes after them.", "values": {"sites": {"Rh1": {"Vzz_1e21_V_per_m2": -4.33, "asymmetry": 0.94}, "Rh2": {"Vzz_1e21_V_per_m2": -2.37, "asymmetry": 0.75}, "Rh3": {"Vzz_1e21_V_per_m2": 3.07, "asymmetry": 0.12}, "Ga1": {"Vzz_1e21_V_per_m2": 12.2, "asymmetry": 0.59, "Vzz_axis": "at 67° to its shortest bond (to Rh)", "isotope": "69Ga", "quadrupole_coupling_size_MHz": 50.3, "highest_NQR_line_MHz": 26.6}, "Ga2": {"Vzz_1e21_V_per_m2": 5.98, "asymmetry": 0.51, "Vzz_axis": "at 81° to its shortest bond (to Rh)", "isotope": "69Ga", "quadrupole_coupling_size_MHz": 24.7, "highest_NQR_line_MHz": 12.9}, "Ga3": {"Vzz_1e21_V_per_m2": -11.5, "asymmetry": 0.54, "Vzz_axis": "at 20° to its shortest bond (to Rh)", "isotope": "69Ga", "quadrupole_coupling_size_MHz": 47.6, "highest_NQR_line_MHz": 24.9}, "Ga4": {"Vzz_1e21_V_per_m2": 14.3, "asymmetry": 0.14, "Vzz_axis": "at 79° to its shortest bond (to Rh)", "isotope": "69Ga", "quadrupole_coupling_size_MHz": 59.2, "highest_NQR_line_MHz": 29.7}, "Ga5": {"Vzz_1e21_V_per_m2": -9.46, "asymmetry": 0.7, "Vzz_axis": "towards a neighbouring Rh", "isotope": "69Ga", "quadrupole_coupling_size_MHz": 39.1, "highest_NQR_line_MHz": 21.1}}}, "structure": {"cell": {"a": 4.967, "b": 6.655, "c": 7.898, "alpha": 100.95, "beta": 104.69, "gamma": 101.42}, "sites": [["Rh", "2i", 0.0452, 0.3042, 0.4224], ["Rh", "2i", 0.1355, 0.3271, 0.0499], ["Rh", "2i", 0.3486, 0.0136, 0.2244], ["Ga", "2i", 0.0503, 0.6402, 0.2727], ["Ga", "2i", 0.1809, 0.9737, 0.8726], ["Ga", "2i", 0.273, 0.0392, 0.5355], ["Ga", "2i", 0.4149, 0.6781, 0.0478], ["Ga", "2i", 0.4595, 0.5948, 0.6524]], "relaxed_in": "r²SCAN", "starting_structure": "a calculated one from the Materials Project"}, "ground_state": {"method": "r²SCAN", "program": "dft", "energy_above_hull_meV_per_atom": 0, "magnetic_order": "none"}, "notes_on_the_results": {"notes": ["By Löwdin's projections, Ga1's p orbital along the axis of Vzz holds 0.50 electrons, and the two across it 0.75 each on average; Ga3's p orbital along the axis of Vzz holds 0.82 electrons, and the two across it 0.62 each on average; Ga4's p orbital along the axis of Vzz holds 0.52 electrons, and the two across it 0.77 each on average. These counts move charge from anions to cations, so they compare only between sites with like neighbours, and to about 0.03 electron. In our tests such counts followed large changes of a gradient, but not always those of about 10%.", "At Rh1, Rh2 and Rh3, a coarser mesh of k-points may change the gradient by up to a quarter, or by 0.04 × 10²¹ V/m² where it is small.", "Where the asymmetry is near 1, Vzz's sign and axis say little.", "The remaining notes are on the crystal's structure and ground state.", "Learned potentials relaxed some other structures of this formula and put them higher, and DFT didn't calculate them, so one may still be lower."]}, "run_times": {"this_property": ["r²SCAN single point with electric field gradients, 2 runs (16 atoms): 33 s (420 k-points) and 75 s (910 k-points) on 16 vCPUs (AMD EPYC).", "r²SCAN single point (16 atoms, 420 k-points): 57 s on 16 vCPUs (AMD EPYC).", "Together these used 44 vCPU-minutes."]}}